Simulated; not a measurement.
{"material": "amorphous SiO₂/largely crystalline HfO₂ with an oxide layer of 75% Lu and 25% Al", "family": "dipole layers between amorphous silica and largely crystalline hafnia", "design": {"dopant": "Al", "codopant": "Lu", "share": 75}, "added_cations_1e14_per_cm2": {"Al": 1.81, "Lu": 5.44}, "method": "Learned potentials made this structure. NEP89 quenched the two films, and PET-MAD relaxed them, and then, with every mass set to 25 u, melted the middle of the stack at 5000 K, held it at 3200 K for 4.5 ps, cooled it to 1400 K in 9 ps and then to 100 K, and relaxed it. r²SCAN at 500 eV (PAW, Γ point, dipole correction) then relaxed it for up to 12 steps, towards 0.12 eV/Å. Atoms tagged 0 stayed where the potentials put them, and those tagged 2 moved as one body. The undoped stacks' and crystalline oxides' values were calculated beforehand in the DFT code, with the same PAW files. A threshold shift is the vacuum step of a blank, which is the same stack with a layer of HfO₂, less this stack's.", "check_against_measurements": "This method missed its check: for six elements, differences between mean shifts were 0.32 V off, where 0.25 was allowed and predicting no change gives 0.44. That supports a large change's direction, and not its size. The other quantities are unchecked. Measured with Al alone, in other stacks: +40 mV for each 10¹⁴/cm² (Suarez-Segovia et al., IEEE Electron Device Letters), and +0.12 V for 0.56 nm of its oxide (Zheng et al., IEEE Transactions on Electron Devices, 2022). No measured shift was compared for Lu.", "limits": "There is no silicon channel, gate metal or fixed charge, and the layer was put at the interface by hand. The potentials have no explicit long-range electrostatics. PET-MAD's energies favour large dipoles more than r²SCAN's do, so it probably exaggerates differences between layers. The slab's free faces can set its gap. The melt's height is fixed by an assumed volume for each oxide, which the added thickness mostly repeats.", "note": "This is one small glass. Its step scatters from glass to glass by 0.6 to 1.2 V, depending on the layer, so only the mean of many is a prediction. A state's shares are as the DFT code divides it among the atoms, and another division would give other shares.", "zero_of_the_shifts": "The blank only adds HfO₂ to HfO₂, which should shift nothing, yet its vacuum step lies 0.26 ± 0.05 V from that of the stack with no layer, for an unknown cause. So the zero of these shifts is unsure by about that much, and those from the blank were mostly more negative than the measured ones. This layer's mean shift is negative from the blank and positive from the stack with no layer, so the calculation doesn't show which way it moves a threshold.", "threshold_shift_of_all_cells_V": {"mean": -0.116, "standard_error": 0.075, "cells": 128, "mean_from_the_stack_with_no_layer": 0.149}, "r2SCAN": {"vacuum_step_hafnia_less_silica_eV": -1.597, "slab_gap_eV": 3.207, "highest_filled_state_shares": {"O": 0.93, "Si": 0.02, "Hf": 0.0, "Lu": 0.04, "Al": 0.0}, "lowest_empty_state_shares": {"O": 0.47, "Si": 0.0, "Hf": 0.53, "Lu": 0.0, "Al": 0.0}, "threshold_shift_V": 0.228, "largest_force_left_eV_per_angstrom": 0.083, "dopants": {"Al": {"effective_coordination_number": 3.96, "oxygen_bond_angstrom": 1.761, "share_of_its_oxygens_on_Si": 0.14, "share_of_its_oxygens_on_Hf": 0.57}, "Lu": {"effective_coordination_number": 5.15, "oxygen_bond_angstrom": 2.215, "share_of_its_oxygens_on_Si": 0.54, "share_of_its_oxygens_on_Hf": 0.46}}, "Si_O_Si_bridges": 40, "oxygens_on_one_Si": 16, "O_O_bonds": 0}, "structure_from_the_learned_potentials": {"cell_angstrom": [10.5, 10.5, 29.0], "elements": "O O Si O O O O Si Si O O Si O O O Si O O Si Si Si O O Si O O O Si O O Si Si O O O O O Si Si O O O Si Si O O Si O O Si O O O O O O O O O Si O Si Si O O O O Si Si O O Si Hf O O O Hf Hf O O O Hf O Hf O Hf Hf O O Hf Hf O O O O Hf O O O O Hf Hf O Hf Hf O O O O O O O O O Hf Hf Hf Hf O O O O O Hf O O Hf O O O O Hf O O O Hf Hf O O O Hf O O O O O O O O Lu Al Lu Lu O O O Al Lu Lu Lu O O O O", "tags": "10001011101011000110110111110011001110110101000100010101111001010000100011221212111121222222212221121212211211221112122212211111111212221122122111111111111111111111", "positions_angstrom": [[9.557, 2.632, 10.519], [0.514, 7.755, 8.143], [7.578, 5.099, 6.181], [5.448, 2.96, 7.535], [7.656, 0.851, 10.847], [6.96, 9.418, 5.964], [0.786, 9.621, 13.445], [8.107, 2.414, 11.206], [2.635, 0.548, 9.583], [1.35, 4.02, 5.597], [1.584, 7.36, 14.755], [0.034, 3.964, 6.581], [1.319, 1.473, 9.662], [4.567, 6.73, 14.739], [3.249, 5.728, 5.827], [6.077, 6.374, 8.435], [7.47, 6.648, 5.607], [9.484, 6.524, 9.644], [10.289, 1.222, 10.127], [3.808, 7.034, 6.591], [5.394, 3.316, 11.144], [6.932, 3.345, 10.591], [5.039, 7.69, 5.762], [3.184, 1.82, 16.653], [1.921, 7.604, 12.078], [7.971, 8.908, 9.935], [5.033, 1.83, 11.666], [1.757, 4.041, 13.439], [6.71, 7.757, 7.868], [0.316, 5.029, 7.773], [6.987, 10.259, 9.821], [4.611, 10.296, 14.88], [4.504, 6.445, 7.965], [2.979, 3.756, 7.668], [8.429, 0.246, 14.039], [3.155, 0.097, 11.048], [8.236, 2.721, 12.763], [4.164, 3.02, 8.492], [8.166, 7.263, 10.257], [10.071, 7.522, 13.057], [4.05, 3.232, 5.344], [1.741, 6.093, 9.828], [5.555, 2.891, 5.929], [1.073, 8.026, 13.388], [9.461, 0.794, 8.775], [3.743, 1.508, 8.901], [9.966, 0.881, 7.246], [5.624, 9.898, 10.673], [0.534, 10.145, 6.933], [2.902, 4.169, 6.077], [2.411, 9.718, 8.672], [6.665, 6.449, 9.963], [6.595, 4.036, 5.417], [5.256, 4.33, 12.375], [0.008, 2.388, 6.969], [4.708, 10.271, 13.22], [6.758, 5.724, 13.975], [2.06, 4.922, 12.101], [4.034, 6.552, 11.158], [0.559, 6.25, 8.784], [9.084, 4.483, 6.015], [4.634, 0.258, 11.683], [1.488, 8.949, 7.587], [4.503, 3.794, 9.868], [8.576, 0.774, 6.435], [6.12, 1.372, 5.754], [6.996, 5.216, 7.716], [7.029, 0.372, 6.69], [2.478, 6.281, 11.312], [2.605, 8.134, 6.701], [6.599, 0.377, 8.314], [6.583, 7.89, 6.244], [4.441, 3.459, 19.315], [2.363, 9.335, 20.062], [6.506, 5.59, 23.648], [1.587, 0.342, 21.842], [8.772, 3.884, 19.364], [2.698, 9.088, 22.124], [7.67, 7.687, 17.505], [9.364, 3.84, 21.643], [2.634, 7.634, 17.977], [0.265, 4.097, 16.109], [3.845, 3.105, 17.425], [1.215, 6.38, 18.665], [4.064, 2.092, 23.612], [6.334, 6.97, 15.842], [0.112, 0.338, 23.229], [4.117, 0.342, 21.648], [9.312, 2.091, 23.603], [2.701, 2.091, 22.132], [7.948, 5.589, 22.12], [9.311, 5.594, 23.599], [6.507, 9.084, 23.648], [2.991, 2.148, 20.023], [1.255, 2.09, 23.656], [5.362, 0.336, 23.233], [4.114, 3.838, 21.648], [8.275, 9.232, 19.998], [5.352, 9.458, 19.392], [6.833, 3.837, 21.841], [4.297, 7.183, 19.159], [5.361, 7.336, 23.226], [7.932, 7.242, 11.873], [5.362, 3.837, 23.234], [7.95, 2.088, 22.125], [5.016, 5.384, 19.224], [5.452, 1.671, 19.358], [1.584, 3.839, 21.842], [9.853, 5.645, 18.826], [7.394, 3.557, 18.084], [9.362, 7.338, 21.637], [6.834, 0.338, 21.838], [7.778, 5.606, 20.052], [6.055, 5.102, 16.38], [3.156, 7.527, 15.937], [0.109, 3.839, 23.231], [9.903, 1.24, 17.333], [2.698, 5.591, 22.126], [1.254, 5.592, 23.65], [9.366, 0.343, 21.641], [3.359, 9.36, 15.314], [4.112, 7.337, 21.642], [6.507, 2.086, 23.652], [3.777, 0.273, 19.474], [8.126, 1.96, 20.054], [2.604, 5.798, 19.933], [7.011, 0.354, 19.368], [4.925, 7.452, 17.265], [0.378, 0.645, 18.943], [1.455, 5.443, 16.949], [10.229, 10.259, 16.13], [0.109, 7.339, 23.223], [9.64, 2.27, 15.393], [1.581, 7.34, 21.831], [4.064, 9.087, 23.598], [7.948, 9.088, 22.118], [8.568, 7.261, 19.169], [3.211, 0.538, 17.635], [6.832, 7.338, 21.831], [1.256, 9.086, 23.648], [0.257, 9.748, 20.128], [9.313, 9.09, 23.593], [4.062, 5.592, 23.603], [0.003, 8.102, 19.028], [10.205, 0.102, 11.238], [1.603, 2.11, 16.226], [8.041, 7.734, 14.899], [10.124, 3.209, 17.94], [0.375, 4.696, 14.156], [0.763, 0.956, 14.45], [8.186, 2.001, 14.329], [9.139, 9.406, 12.507], [5.083, 4.267, 14.59], [4.103, 1.339, 15.336], [2.975, 4.172, 14.504], [5.978, 9.694, 15.497], [7.422, 4.02, 16.426], [8.884, 6.017, 13.936], [8.122, 9.554, 15.895], [5.818, 6.413, 12.162], [8.034, 0.489, 17.657], [6.902, 2.857, 15.185], [8.912, 4.909, 15.925], [1.394, 2.487, 13.194]]}, "structure_after_r2SCAN": {"cell_angstrom": [10.5, 10.5, 29.0], "elements": "O O Si O O O O Si Si O O Si O O O Si O O Si Si Si O O Si O O O Si O O Si Si O O O O O Si Si O O O Si Si O O Si O O Si O O O O O O O O O Si O Si Si O O O O Si Si O O Si Hf O O O Hf Hf O O O Hf O Hf O Hf Hf O O Hf Hf O O O O Hf O O O O Hf Hf O Hf Hf O O O O O O O O O Hf Hf Hf Hf O O O O O Hf O O Hf O O O O Hf O O O Hf Hf O O O Hf O O O O O O O O Lu Al Lu Lu O O O Al Lu Lu Lu O O O O", "tags": "10001011101011000110110111110011001110110101000100010101111001010000100011221212111121222222212221121212211211221112122212211111111212221122122111111111111111111111", "positions_angstrom": [[9.645, 2.57, 10.58], [0.514, 7.755, 8.143], [7.578, 5.099, 6.181], [5.448, 2.96, 7.535], [7.682, 0.86, 10.772], [6.96, 9.418, 5.964], [0.928, 9.409, 13.366], [8.145, 2.39, 11.152], [2.663, 0.529, 9.593], [1.35, 4.02, 5.597], [2.041, 7.28, 14.597], [0.034, 3.964, 6.581], [1.331, 1.415, 9.704], [5.077, 7.213, 14.338], [3.249, 5.728, 5.827], [6.077, 6.374, 8.435], [7.47, 6.648, 5.607], [9.527, 6.495, 9.634], [10.306, 1.136, 10.147], [3.808, 7.034, 6.591], [5.507, 3.384, 11.022], [7.05, 3.382, 10.484], [5.039, 7.69, 5.762], [3.352, 1.945, 16.48], [2.208, 7.544, 11.932], [8.02, 8.886, 9.851], [5.133, 1.888, 11.504], [1.992, 3.951, 13.286], [6.71, 7.757, 7.868], [0.316, 5.029, 7.773], [7.05, 10.236, 9.778], [4.873, 10.541, 14.755], [4.504, 6.445, 7.965], [2.979, 3.756, 7.668], [8.657, 0.12, 13.916], [3.244, 0.099, 11.049], [8.198, 2.685, 12.723], [4.164, 3.02, 8.492], [8.195, 7.254, 10.194], [10.393, 7.223, 12.941], [4.05, 3.232, 5.344], [1.817, 6.077, 9.732], [5.555, 2.891, 5.929], [1.349, 7.847, 13.256], [9.461, 0.794, 8.775], [3.743, 1.508, 8.901], [9.966, 0.881, 7.246], [5.687, 9.87, 10.615], [0.534, 10.145, 6.933], [2.902, 4.169, 6.077], [2.411, 9.718, 8.672], [6.719, 6.452, 9.947], [6.595, 4.036, 5.417], [5.367, 4.34, 12.286], [0.008, 2.388, 6.969], [4.99, 10.44, 13.126], [6.982, 5.466, 13.849], [2.222, 4.836, 11.937], [4.227, 6.42, 10.986], [0.559, 6.25, 8.784], [9.084, 4.483, 6.015], [4.757, 0.318, 11.577], [1.488, 8.949, 7.587], [4.558, 3.857, 9.805], [8.576, 0.774, 6.435], [6.12, 1.372, 5.754], [6.996, 5.216, 7.716], [7.029, 0.372, 6.69], [2.669, 6.19, 11.148], [2.605, 8.134, 6.701], [6.599, 0.377, 8.314], [6.583, 7.89, 6.244], [4.693, 3.486, 19.127], [2.562, 9.334, 19.81], [6.7, 5.582, 23.402], [1.781, 0.334, 21.596], [8.964, 3.88, 19.172], [2.892, 9.081, 21.878], [7.971, 7.58, 17.236], [9.558, 3.833, 21.397], [2.916, 7.627, 17.641], [0.422, 3.992, 15.938], [3.978, 3.203, 17.291], [1.466, 6.398, 18.378], [4.258, 2.084, 23.366], [6.643, 6.731, 15.595], [0.306, 0.331, 22.983], [4.311, 0.335, 21.402], [9.507, 2.084, 23.357], [2.895, 2.084, 21.886], [8.142, 5.582, 21.874], [9.505, 5.587, 23.353], [6.702, 9.077, 23.402], [3.201, 2.147, 19.797], [1.449, 2.082, 23.41], [5.557, 0.329, 22.987], [4.309, 3.831, 21.402], [8.455, 9.195, 19.759], [5.508, 9.412, 19.146], [7.028, 3.83, 21.595], [4.537, 7.2, 18.884], [5.556, 7.329, 22.98], [8.06, 7.253, 11.824], [5.556, 3.83, 22.988], [8.144, 2.081, 21.88], [5.251, 5.416, 19.037], [5.642, 1.642, 19.134], [1.779, 3.832, 21.596], [10.128, 5.618, 18.708], [7.469, 3.612, 17.996], [9.556, 7.331, 21.391], [7.028, 0.331, 21.592], [7.987, 5.625, 19.822], [6.101, 4.887, 16.109], [3.611, 7.788, 15.655], [0.304, 3.832, 22.985], [10.056, 1.16, 17.138], [2.892, 5.584, 21.88], [1.448, 5.585, 23.404], [9.56, 0.336, 21.395], [3.547, 9.658, 15.124], [4.306, 7.33, 21.396], [6.701, 2.078, 23.406], [3.959, 0.285, 19.224], [8.317, 1.935, 19.825], [2.815, 5.827, 19.682], [7.185, 0.33, 19.164], [5.247, 7.383, 16.981], [0.601, 0.647, 18.737], [1.579, 5.292, 16.795], [10.412, 10.152, 15.991], [0.303, 7.332, 22.977], [9.853, 2.149, 15.203], [1.775, 7.332, 21.585], [4.258, 9.08, 23.352], [8.142, 9.081, 21.872], [8.838, 7.233, 18.95], [3.44, 0.612, 17.386], [7.026, 7.331, 21.585], [1.45, 9.079, 23.402], [0.474, 9.739, 19.894], [9.508, 9.083, 23.348], [4.257, 5.585, 23.358], [0.238, 8.114, 18.773], [10.206, -0.017, 11.227], [1.774, 2.134, 16.042], [8.221, 7.674, 14.578], [10.2, 3.142, 17.729], [0.579, 4.562, 13.993], [0.966, 0.812, 14.265], [8.373, 1.84, 14.218], [9.317, 9.124, 12.524], [5.315, 3.782, 14.389], [4.364, 1.614, 15.159], [3.235, 4.146, 14.311], [6.203, 10.021, 15.46], [7.54, 3.89, 16.299], [9.082, 5.782, 13.706], [8.279, 9.436, 15.759], [5.86, 6.499, 12.278], [8.22, 0.419, 17.478], [7.12, 2.591, 15.184], [9.01, 4.799, 15.749], [1.67, 2.38, 13.069]]}, "run_times": ["melt and quench of 2 cells with the learned potential PET-MAD, 64 runs (164 atoms): 2,341 to 5,345 s each on 4 vCPUs (AMD EPYC, Intel Xeon).", "r²SCAN relaxation, 128 runs (164 atoms): 129 to 1,800 s each on 16 vCPUs (AMD EPYC, Intel Xeon).", "HSE06 single point, 4 runs (164 atoms): 453 to 1,175 s each on 16 vCPUs (AMD EPYC, Intel Xeon)."]}